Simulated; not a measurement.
{"film": "amorphous SiOₓ with x = 1.5", "guest": "Sr", "charge": "+2", "method": "Plane-wave PAW DFT in our DFT code, at Γ, in fixed periodic cells with one added atom of the guest. Many starts were proposed by a learned potential, and r²SCAN found every structure here, with a cutoff of 330 eV, coarse grids and a held total spin. Energies are single points at those structures, with a free spin and the program's search for lower electronic states, in r²SCAN, r²SCAN+rVV10 and PBEsol at 570 eV, and in HSE06 and DD-PBE0 at 510 eV. (The cutoffs are smooth, and the program's warnings quote their upper ends, 10% higher.) Another method may prefer another site, spin or path than r²SCAN's. DD-PBE0 is PBE0 with 1/ε∞ of exact exchange, here 0.39. A full shell with a wide gap was tested for a magnetic state only in r²SCAN. There is no spin–orbit coupling, and no thermal or zero-point term. A cell's highest filled and lowest empty Kohn–Sham levels are given where they lie at the guest, shifted for its images, which can put them outside the gap.", "cells": "The film is modelled by 5 periodic cells, with no surface, which were chosen from 12 for a low energy and a wide gap. Each was built from chosen groups, with no dangling bond, by Wooten, Winer and Weaire's bond switching on our own rough springs, at a chosen 2.2 g/cm³, so its chemistry is assumed, and a deposited film has more defects. The learned potential PET-MAD-S 1.6 then relaxed each, with or without a brief anneal, and kept whichever of 60 or more local disturbances lowered it, and r²SCAN+rVV10 relaxed it to zero stress. This record uses 2 of them.", "check_against_measurements": "This film and charge haven't been checked. In the method's main check, which it missed, singly charged ions' barriers in SiO₂ and As₂Se₃ were about a quarter too low. Six looser comparisons were from 56% too low to 31% too high, and four disputed or doubtful measurements were missed by factors of 2 to 9.", "known_errors": "Cells' barriers scatter by a median 21% of their mean. A missed chain leaves a barrier too high, and a missed site too low. Searched twice as hard from another seed, 11 barriers under 2.8 eV moved by a mean of 7% (37% at worst). Higher ones are usually too high: 11 moved by a mean of 12% (39% at worst), mostly downwards. The RPA, at r²SCAN's structures, differed from 113 full shells' barriers by a mean of 4%, and VASP's r²SCAN from 14 barriers by 1%. In cells four times as large, 9 barriers at charge +1 moved by a mean of 1.4%, and 3 other saddles weren't found again. Real films have rarer and deeper traps, and other defects, than a few small cells do.", "film_alone": {"atoms_in_a_cell": {"Si": 44, "O": 66}, "density_g_per_cm3": 2.22, "r²SCAN_permittivity_at_Γ_as_a_median_of_three_cells": {"static": 4.45, "optical": 2.58}, "gap_at_Γ_eV": {"r²SCAN": 3.25, "r²SCAN+rVV10": 3.2, "PBEsol": 2.83, "HSE06": 4.02, "DD-PBE0": 5.84}}, "definitions": "A cell's barrier is the highest top on the lowest chain of hops found that takes the guest from its lowest site to a site at least 10 Å away, and counts from the lowest site. The search, in r²SCAN, pulled the guest from the low sites in many directions, ran elastic bands between some of them, converged the saddles that mattered, and relaxed to both sides of each. The other methods were run only at the first site and r²SCAN's one or two highest tops, so they can miss their own highest. It's that atom's own barrier, with no field and no other defect. The charge is the whole cell's, and the barrier has no correction for its images. The film's strain energy is that of its atoms as they stand, with the guest taken away, over the untouched film. Its lasting change compares the last site with the first, each emptied and relaxed. Two of the film's atoms count as bonded up to 0.33 Å over their covalent radii's sum, unless both are Si, Ge, B or P and they share two or more N, O or C neighbours. A bond is listed as broken or made only if their distance also changes by over 0.5 Å, and a metal's contacts with metals, Si or Ge aren't listed.", "this_charge's_mean_energy_over_the_stablest_at_mid-gap_eV": {"r²SCAN": 0.0, "HSE06": 0.0}, "mean_barrier_eV": {"r²SCAN": 1.43, "r²SCAN+rVV10": 1.43, "PBEsol": 1.25, "HSE06": 1.41, "DD-PBE0": 1.39}, "methods_spread_percent_of_r²SCAN's": 13, "methods_agree_on_the_cells'_order": true, "rates": {"about": "log₁₀ of the rate a second of such a move, from each method's mean barrier, with an assumed prefactor of 10¹³ a second, no field, and the film and the charge unchanged. An error of 0.2 eV is 1.5 powers of ten at 400 °C.", "100 °C": {"r²SCAN": -6.3, "r²SCAN+rVV10": -6.3, "PBEsol": -3.9, "HSE06": -6.0, "DD-PBE0": -5.8, "r²SCAN's_slowest_and_fastest_cells": [-11.6, -1.0]}, "400 °C": {"r²SCAN": 2.3, "r²SCAN+rVV10": 2.3, "PBEsol": 3.6, "HSE06": 2.4, "DD-PBE0": 2.6, "r²SCAN's_slowest_and_fastest_cells": [-0.6, 5.2]}}, "by_cell": {"cell 1": {"search": "180 pulls and 12 bands met 23 sites and 10 converged saddles, in 5,457 force calls, of which the last 3,808 gained little or nothing.", "barrier_eV": {"r²SCAN": 1.04, "r²SCAN+rVV10": 1.04, "PBEsol": 0.93, "HSE06": 0.99, "DD-PBE0": 0.92}, "r²SCAN": {"lowest_site": {"film's_bonds_changed": "none", "neighbours_Å": "O 2.54, O 2.62, O 2.81, O 2.84, O 2.88, O 2.96, O 3.14", "cell's_moment_μB": 0, "film's_strain_energy_eV": 1.25, "atoms_within_3.6_Å_of_the_guest_xyz": "O -1.22 -1.28 -1.82; O 1.19 1.65 -1.65; O 2.60 -0.26 -1.01; O -0.75 2.71 -0.36; O 1.57 -2.40 -0.29; O -0.37 -2.62 1.32; O -2.84 0.59 -1.21; O 0.91 -1.03 2.93; Si 2.98 -1.55 -0.09; O -1.62 -0.93 2.83; Si -2.87 -0.96 -1.67; Si 0.28 3.05 -1.63; Si -0.40 -2.00 2.83; Si 2.62 0.96 -2.10; O 3.00 -1.04 1.47"}, "highest_top": {"distance_from_the_lowest_site_Å": 9.1, "film's_bonds_changed_since_then": "none", "neighbours_Å": "O 2.35, O 2.46, O 2.52, O 2.59, O 2.71", "cell's_moment_μB": 0, "film's_strain_energy_eV": 1.56, "atoms_within_3.6_Å_of_the_guest_xyz": "O 2.25 -0.39 0.55; O -1.16 1.27 -1.76; O -2.51 0.12 -0.01; O -1.36 -2.14 0.51; O 1.97 1.43 -1.19; Si -2.52 1.60 -0.79; Si -2.83 -1.53 -0.07; Si 3.14 0.71 -0.29; Si 2.37 -1.24 1.98; O 1.68 -0.26 3.09"}, "hops": [{"top_eV": 0.31, "neighbours_at_the_top_Å": "O 2.58, O 2.69, O 2.76, O 2.82, O 2.93, O 3.18", "next_site_eV": 0.12, "neighbours_there_Å": "O 2.65, O 2.69, O 2.73, O 2.74, O 2.75, O 2.76, O 3.05", "guest_moves_Å": 2.5, "film's_largest_move_Å": 0.3, "lesser_sites_passed": 1}, {"top_eV": 0.71, "neighbours_at_the_top_Å": "O 2.50, O 2.59, O 2.86, O 2.97, O 3.15", "next_site_eV": 0.46, "neighbours_there_Å": "O 2.51, O 2.57, O 2.65, O 2.68, O 2.69", "guest_moves_Å": 3.7, "film's_largest_move_Å": 0.4}, {"top_eV": 0.68, "neighbours_at_the_top_Å": "O 2.62, O 2.70, O 2.85, O 3.06", "next_site_eV": 0.24, "neighbours_there_Å": "O 2.51, O 2.55, O 2.63, O 2.66, O 2.80, O 2.98", "guest_moves_Å": 2.7, "film's_largest_move_Å": 0.3}, {"top_eV": 1.04, "neighbours_at_the_top_Å": "O 2.35, O 2.46, O 2.52, O 2.59, O 2.71", "next_site_eV": 0.75, "neighbours_there_Å": "O 2.46, O 2.50, O 2.55, O 2.62, O 2.65, O 3.04", "guest_moves_Å": 2.8, "film's_largest_move_Å": 0.4}], "film's_bonds_changed_at_the_end": "none", "lasting_change_in_the_film_eV": 0.0}}, "cell 2": {"search": "234 pulls and 18 bands met 29 sites and 13 converged saddles, in 7,097 force calls, of which the last 3,735 gained little or nothing.", "barrier_eV": {"r²SCAN": 1.82, "r²SCAN+rVV10": 1.81, "PBEsol": 1.58, "HSE06": 1.83, "DD-PBE0": 1.86}, "r²SCAN": {"lowest_site": {"film's_bonds_changed": "none", "neighbours_Å": "O 2.62, O 2.65, O 2.68, O 2.79, O 2.82, O 2.82, O 3.00, O 3.05", "cell's_moment_μB": 0, "film's_strain_energy_eV": 1.25, "atoms_within_3.6_Å_of_the_guest_xyz": "O -0.73 1.67 -1.88; O -1.20 -0.78 -2.23; O 0.05 -2.32 1.35; O -1.96 -1.97 -0.19; O -1.10 2.56 0.37; O -2.01 0.63 1.88; O 1.94 -1.08 -2.01; O 2.59 1.08 1.18; Si -1.13 0.64 -3.09; Si -1.56 -2.75 1.21; O 2.35 -2.54 0.14; Si -2.28 -1.94 -1.79; Si -1.01 3.13 -1.18; Si -2.07 2.29 1.67; Si 3.11 -1.53 -0.91"}, "highest_top": {"distance_from_the_lowest_site_Å": 3.4, "film's_bonds_changed_since_then": "none", "neighbours_Å": "O 2.39, O 2.60, O 2.65, O 2.70, O 2.77, O 2.87, O 2.93, O 2.95, O 3.02, O 3.20", "cell's_moment_μB": 0, "film's_strain_energy_eV": 1.78, "atoms_within_3.6_Å_of_the_guest_xyz": "O -2.08 -1.16 0.22; O 2.33 0.60 -0.99; O 0.51 -0.12 -2.60; O 1.84 1.51 1.27; O -2.01 0.83 1.71; O 0.73 2.65 -0.83; O 1.79 -1.91 -1.31; O 0.77 -0.38 2.82; Si 2.14 2.04 -0.25; Si 2.04 -0.53 -2.15; O -0.70 -2.62 -1.31; Si 0.99 1.25 2.66; Si -2.16 -1.85 -1.29; Si -2.51 -0.73 1.76; O -1.97 -0.68 -2.43; Si 0.79 -3.12 -0.87; O 0.87 -3.14 0.74; Si -1.15 2.00 2.54; O -1.57 -1.54 2.80"}, "hops": [{"top_eV": 1.82, "neighbours_at_the_top_Å": "O 2.39, O 2.60, O 2.65, O 2.70, O 2.77, O 2.87, O 2.93, O 2.95, O 3.02, O 3.20", "next_site_eV": 0.99, "neighbours_there_Å": "O 2.42, O 2.57, O 2.62, O 2.65, O 2.65, O 2.69, O 2.71, O 3.01", "guest_moves_Å": 5.0, "film's_largest_move_Å": 0.6, "lesser_sites_passed": 1}, {"top_eV": 1.49, "neighbours_at_the_top_Å": "O 2.38, O 2.48, O 2.58, O 2.61, O 2.75, O 2.81", "next_site_eV": 0.12, "neighbours_there_Å": "O 2.60, O 2.61, O 2.68, O 2.70, O 2.75, O 2.81, O 2.84, O 2.91", "guest_moves_Å": 4.4, "film's_largest_move_Å": 0.4, "lesser_sites_passed": 1}, {"top_eV": 0.41, "neighbours_at_the_top_Å": "O 2.65, O 2.72, O 2.72, O 2.84, O 2.94, O 3.03, O 3.10", "next_site_eV": 0.21, "neighbours_there_Å": "O 2.66, O 2.74, O 2.77, O 2.79, O 2.80, O 3.06, O 3.06, O 3.10, O 3.12", "guest_moves_Å": 2.0, "film's_largest_move_Å": 0.4}, {"top_eV": 1.18, "neighbours_at_the_top_Å": "O 2.41, O 2.49, O 2.50, O 2.55, O 2.56, O 2.62, O 2.99", "next_site_eV": 0.14, "neighbours_there_Å": "O 2.65, O 2.67, O 2.69, O 2.79, O 2.81, O 2.93, O 2.96", "guest_moves_Å": 4.0, "film's_largest_move_Å": 0.4}, {"top_eV": 0.6, "top_is": "a site with next to no barrier beside it", "neighbours_at_the_top_Å": "O 2.55, O 2.73, O 2.86, O 2.91, O 2.94", "next_site_eV": 0.6, "neighbours_there_Å": "O 2.55, O 2.73, O 2.86, O 2.91, O 2.94", "guest_moves_Å": 3.2, "film's_largest_move_Å": 0.4}], "film's_bonds_changed_at_the_end": "none", "lasting_change_in_the_film_eV": 0.0}}}, "run_times": ["further relaxations at one charge, in r²SCAN at the searches' cutoff, in our DFT code, 2 runs (111 atoms): 74 to 87 s each on one H100.", "a stretch of the search for hops, in r²SCAN at the searches' cutoff, in our DFT code, 2 runs (111 atoms): 543 to 695 s each on one H100.", "bands that could complete a lower chain, in r²SCAN at the searches' cutoff, in our DFT code, 2 runs (111 atoms): 13 to 40 s each on one H100.", "single points in r²SCAN, with the search for lower states, in our DFT code, 6 runs (110 to 111 atoms): 112 to 426 s each on 8 vCPUs (AMD EPYC 9755).", "single points in r²SCAN, then r²SCAN+rVV10, then PBEsol, with the search for lower states, in our DFT code, 4 runs (111 atoms): 103 to 121 s each on 8 vCPUs (AMD EPYC 9755).", "single points in HSE06, then DD-PBE0, with the search for lower states, in our DFT code, 4 runs (111 atoms): 16 to 20 s each on one H100.", "relaxations of the film with the guest taken out, in r²SCAN at the searches' cutoff, in our DFT code, 2 runs (110 atoms): 235 to 293 s each on 4 vCPUs (AMD EPYC 9755)."]}